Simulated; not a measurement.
{"formula": "IrSe2", "space_group": "Pnma", "property": "an insulator's gap by GW with its levels iterated, and r²SCAN's screening held", "method": {"name": "evGW₀, starting from the crystal as relaxed in r²SCAN", "program": "VASP 6.6.1; our DFT code", "as_run": ["evGW₀, by VASP on top of our DFT code's G₀W₀, on the structure that r²SCAN relaxed in our DFT code, without spin–orbit coupling or phonons. The levels in G are iterated, while the orbitals and the screening stay r²SCAN's."], "by_quantity": ["band gap, least direct gap: evGW₀"], "in_general": "The quasiparticle levels are put back into the Green's function until they reproduce themselves, while the orbitals and the screening stay r²SCAN's. That suits s and p semiconductors, and fails where r²SCAN's bands are poor. Spin–orbit coupling and phonons are left out. On nine simple solids it missed measured gaps, with phonons' effect removed, by 0.1 eV on average and 0.4 at worst. Our DFT code calculates the first step and VASP the further cycles. Our own scripts extrapolate the first step in plane waves and k-points, add the cycles' change, and interpolate onto denser bands."}, "notes": ["evGW₀, by VASP on top of our DFT code's G₀W₀, on the structure that r²SCAN relaxed in our DFT code, without spin–orbit coupling or phonons. The levels in G are iterated, while the orbitals and the screening stay r²SCAN's."], "caution": "Some of these results are doubtful; see the notes after them.", "structure": {"cell": {"a": 21.147, "b": 3.762, "c": 5.98}, "sites": [["Ir", "4c", 0.0764, 0.25, 0.0692], ["Ir", "4c", 0.3048, 0.25, 0.057], ["Se", "4c", 0.1223, 0.25, 0.4501], ["Se", "4c", 0.2617, 0.25, 0.6814], ["Se", "4c", 0.3614, 0.25, 0.4264], ["Se", "4c", 0.491, 0.25, 0.7236]], "relaxed_in": "r²SCAN", "starting_structure": "a measured one from the Crystallography Open Database"}, "values": {"band_gap_by_evGW₀_in_eV": 0.73, "least_direct_gap_by_evGW₀_in_eV": 0.92}, "notes_on_the_results": {"notes": ["Band gap by evGW₀: 0.73 eV, indirect, from a point near k = (0, 0.15, 0.05) to the zone-boundary point k = (0, 0.5, 0.5). The least direct gap is 0.92 eV, at a point near k = (0, 0, 0.14). Here k is in the reciprocal axes of the conventional cell.", "Between the two edge states r²SCAN gives a gap of 0.24 eV, one step of GW from it gives 0.68 and evGW₀ gives 0.73.", "One step keeps only the share Z of the correction, 0.75 at the top and 0.75 at the bottom, and iterating the levels restores part of the rest.", "Convergence: the first step is our DFT code's, extrapolated in its k-mesh and basis, with a remainder that is fitted to higher cutoffs in small cells. What the cycles add to it is VASP's, on 4 k-points with the screening cut off at 100 eV. The numerical error is about ±0.12 eV, its largest part from the first step's extrapolations.", "So narrow a gap in r²SCAN screens too strongly, which these cycles don't mend. Spin–orbit coupling changes r²SCAN's gap by under 0.02 eV, which isn't included."], "on_the_method": {"caveats": ["So narrow a gap in r²SCAN screens too strongly, which these cycles don't mend.", "The numerical error is about ±0.12 eV, its largest part from the first step's extrapolations."], "uncertainty_of_the_calculation": {"band gap": "0.12 eV"}}}, "run_times": {"this_calculation": ["Our DFT code, G₀W₀@r²SCAN quasiparticle energies with their ground state, 3 runs (24 atoms): from 43 s (8 k-points, 1,276 bands, 100 eV screening cutoff) to 56 s (15 k-points, 1,276 bands, 100 eV screening cutoff) on 16 vCPUs (AMD EPYC), summing to 2.5 min.", "Our DFT code, G₀W₀@r²SCAN quasiparticle energies with their ground state, 2 runs (24 atoms, 2 k-points): 78 s (1,276 bands, 100 eV screening cutoff) and 2.4 min (1,414 bands, 105 eV screening cutoff) on 4 vCPUs (AMD EPYC).", "Our DFT code, G₀W₀@r²SCAN quasiparticle energies with their ground state (24 atoms, 2 k-points, 4,781 bands, 260 eV screening cutoff): 3.1 min on 60 vCPUs (AMD EPYC).", "Our DFT code, r²SCAN single point with band energies, 3 runs (24 atoms, 48 k-points): from 23 s (bands at 1 k-point) to 59 s (bands at 4 k-points) on 4 vCPUs (AMD EPYC), summing to 2.0 min.", "Our DFT code, r²SCAN+SOC single point with band energies (24 atoms, 36 k-points, with a search for the band edges over many further k-points): 49 s on 16 vCPUs (AMD EPYC)."]}}